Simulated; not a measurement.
{"formula": "Ge2SeS", "space_group": "Pmc2_1", "property": "point defect", "of": {"defect": "F on Se's site"}, "method": {"name": "r²SCAN+rVV10 supercell at one k-point, searched from several starting structures in PBEsol, corrected for its size, and set against HSE06's band edges", "program": "VASP 6.6.1, with our DFT code for the band edges and the permittivity, and pydefect 0.10.1 for the correction", "known_error": "Twenty donors' levels were 0.15 eV from measured ones on average, but the seven deeper than 0.1 eV were 0.4 off and the worst 1.4; formation energies were 0.5 eV off for Schottky and Frenkel pairs, nearly all in halides, and a like calculation of neutral oxygen vacancies was 0.8 eV off."}, "notes": ["Charges from +1 to −1 were calculated, in a supercell of 48 atoms whose images lie 9.7 Å apart. There, at one mean-value k-point, away from Γ, VASP relaxed nine defect structures with PBEsol, and then, with r²SCAN+rVV10, the best at each charge that the defect held. A relaxation stops, often at its first step in the second functional, once it is predicted to gain under 4 meV more in the first or 8 meV in the second, and that gain is counted. One that runs out of steps may have up to 50 meV left. The size correction (after Kumagai and Oba) uses a static permittivity of 17 to 22 by axis.", "F₂ is taken as no richer than at 1000 K and 1 bar, and all else is at 0 K.", "Only the nearest neighbours are listed, so longer bonds may be left out.", "The remaining notes are on the crystal's structure and ground state.", "The gap in r²SCAN+rVV10 is typically 20 to 30% too narrow, by our tests."], "caution": "Some of these results are doubtful; see the notes after them.", "values": {"host_band_gap_eV": 1.55, "stable_charges": [1, -1], "transition_levels": [{"charges": "+1/-1", "above_valence_band_eV": 0.99, "below_conduction_band_eV": 0.57}], "formation_energy_with_fermi_level_at_valence_band_top_eV": {"+1": 0.43, "0": 1.52, "-1": 2.4}, "formation_energy_with_fermi_level_in_mid_gap_eV": 1.21, "growth_for_these_energies": {"favours_the_defect": "most", "chemical_potentials_from_elements_at_0_K_eV": {"F": -3.33, "Se": -0.48}, "in_equilibrium_with": ["the phases into which the crystal would decompose, in its place", "elemental Ge", "solid GeS₂ from the Materials Project", "solid Ge₃F₈ from the Materials Project"]}, "capture_of_a_carrier": {"charge_before": -1, "captures": "hole", "zero_phonon_line_eV": 0.88, "relaxation_energy_eV": 0.3, "mean_phonon_energy_meV": 16, "huang_rhys_factor": 18.6, "classical_barrier_to_nonradiative_capture_eV": 0.29, "emission_peak_if_radiative_eV": 0.58, "emission_width_at_300_K_eV": 0.3}}, "structure": {"cell": {"a": 3.703, "b": 4.499, "c": 10.748}, "sites": [["Ge", "2a", 0, 0.1086, 0], ["Ge", "2b", 0.5, 0.3558, 0.2485], ["Se", "2a", 0, 0.2617, 0.7685], ["S", "2b", 0.5, 0.2392, 0.4682]], "relaxed_in": "r²SCAN+rVV10", "starting_structure": "a calculated one from the Materials Project"}, "ground_state": {"method": "r²SCAN+rVV10", "program": "our DFT code", "energy_above_hull_meV_per_atom": 31, "magnetic_order": "none"}, "notes_on_the_results": {"notes": ["Aligned by the mean electrostatic potential, HSE06's valence-band top lies 0.11 eV below r²SCAN+rVV10's, and its conduction-band bottom 0.21 eV above r²SCAN+rVV10's, whose gap is 1.24 eV with the supercell's settings. Unless it is said below, a deep level stays put while those edges move, so its depth changes by that edge's shift.", "The level (+1/−1) takes more than one electron at once (negative U), and there the charge 0 lies 0.10 eV higher.", "At a charge of +1, it has 2 Ge at 2.03 to 2.08 Å, where Se had 3 Ge at 2.54 to 2.58 Å (of which 1 Ge is now 3.56 Å away), and lies 0.8 Å off the site. At a charge of −1, it has 1 Ge at 1.92 Å, where Se had 3 Ge at 2.54 to 2.58 Å (of which 2 Ge are now 3.20 to 3.35 Å away), and lies 1.1 Å off the site.", "These energies put the crystal 31 meV per atom above its competing phases of other formulas, so it is taken as level with them, which narrows the chemical potentials' range or fixes them.", "At a charge of −1 the defect can capture a hole from the valence-band top, which frees 0.88 eV. The atoms then move, by 6.9 amu^½ Å in mass-weighted distance, and give 0.30 eV to phonons, so the emission peaks at 0.58 eV. Of that relaxation, 0.06 eV is the correction for the cell's size, mostly for the ions' polarisation beyond it. The motion and its forces are only those within the cell. By the forces that set off that motion, the phonons' mean energy is 16 meV, and so the Huang–Rhys factor is 19. That makes the band 0.16 eV wide at half its height in the cold, and 0.30 eV at 300 K. The two states' parabolas cross 0.29 eV up, which is the classical barrier to capture without light. Any error in HSE06's gap passes into these energies. This capture is at the level (0/−1), 0.88 eV above the valence-band top and 0.67 eV below the conduction-band bottom. That isn't among the levels above, since the state at a charge of 0 misses being stable by 0.10 eV where it comes nearest. In that state, with one unpaired electron and 60% of the atoms' spin on two Ge, it has 1 Ge at 1.91 Å, where Se had 3 Ge at 2.54 to 2.58 Å (of which 2 Ge are now 2.97 to 3.07 Å away), and lies 0.8 Å off the site. Stiff modes rule the phonons' mean energy, so the Huang–Rhys factor is a lower bound. In our tests in GaN, this method's emission peaks were 0.15 to 0.9 eV too low."]}, "run_times": {"this_property": ["Our DFT code, r²SCAN single point, 2 runs (8 atoms): 10 s (60 k-points) and 10 s (210 k-points) on 4 vCPUs (Intel Xeon 6975P-C).", "Our DFT code, r²SCAN single point with band energies, 5 runs (8 atoms): from 6 s (60 k-points, bands at 10 k-points) to 17 s (60 k-points, bands at 84 k-points) on 4 vCPUs, summing to 50 s.", "Our DFT code, HSE06 single point with band energies (8 atoms, 96 k-points, bands at 4 k-points): 69 s on 16 vCPUs (AMD EPYC).", "Our DFT code, r²SCAN DFPT Γ-point phonons, permittivity and Born charges with their ground state (8 atoms, 120 k-points, 360-point k-mesh for the density and further k-points of its own for the field's response): 1.8 min on 16 vCPUs (AMD EPYC).", "pydefect, finite-size charge corrections, 9 runs: 2 to 4 s each on 4 vCPUs (AMD EPYC), summing to 23 s.", "Its runs, timed or not, include those on the perfect crystal, and any on an element, but not those behind its hull of competing phases."]}}